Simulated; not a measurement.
{"formula": "La2AsBr2", "space_group": "P-3m1", "property": "optical response and colour of a metal", "method": {"name": "r²SCAN+rVV10", "program": "dft", "known_error": "In our tests on 21 metals, its reflectance near 633 nm missed the measured one by 4 percentage points in the median, but by 19 to 28 in copper, TiN and AuAl₂, and in an earlier test by 38 in VN."}, "notes": ["The spectrum is that of independent particles, without local fields or spin–orbit coupling. The free electrons' damping isn't calculated, but taken as 0.1 eV. The transitions between bands are smeared by 0.1 eV, and their lifetimes, which would smooth peaks and dips, are left out.", "A reflectance is a flat surface's at normal incidence, and the colour is that of its mirror reflection in daylight. They and ε are means over polarisations. The film is free-standing and has that mean ε, and the sunlight is AM1.5G. The sphere is far smaller than the wavelength, and a value for a range is a mean over photon energy. The dip is the lowest clear local minimum from 390 to 750 nm, and its place is only rough.", "Local fields would change ε most for light polarised perpendicular to its layers. r²SCAN+rVV10 misplaces the f levels of La, so the transitions from or to them are unreliable.", "The lowest plasmon is taken as the first energy at which ε₁ rises through zero with an ε₂ under 2, or under 5 if that zero is sharp. The strongest peak of energy loss can lie far higher."], "structure": {"cell": {"a": 4.317, "c": 10.024}, "sites": [["La", "2d", "1/3", "2/3", 0.1683], ["As", "1a", 0, 0, 0], ["Br", "2d", "1/3", "2/3", 0.6496]], "relaxed_in": "r²SCAN+rVV10", "starting_structure": "a calculated one, made by putting other elements into a structure from the Materials Project or the Crystallography Open Database and relaxing it with the learned potential PET-OMat"}, "values": {"unscreened_plasma_energy_of_free_electrons_eV": 2.84, "least_unscreened_plasma_energy_over_polarisations_eV": 0.53, "polarisation_of_plasmon_and_onset": "across c", "lowest_plasmon_eV": 1.33, "interband_onset_eV": 1.52, "width_of_clear_window_above_plasmon_eV": 0.19, "reflectance_percent": {"450 nm": 24, "550 nm": 16, "633 nm": 14, "650 nm": 15}, "permittivity_at_633_nm": {"ε1": 3.3, "ε2": 1.8}, "dip_in_reflectance": {"wavelength_nm": 610, "reflectance_percent": 13}, "interband_ε2": {"0.5 eV": 0.05, "0.75 eV": 0.39, "1 eV": 0.36, "1.25 eV": 0.52, "1.5 eV": 3.6, "2 eV": 1.6, "3 eV": 5.3, "5 eV": 3.0}, "colour_CIELAB": {"L*": 48, "a*": -2, "b*": -14, "C*": 14}, "sunlight_absorbed_by_an_opaque_piece_percent": 70, "daylight_through_a_10_nm_film_percent": 79, "width_of_hyperbolic_range_eV": 0.96, "absorption_of_a_small_sphere_in_water_um2_per_um3": {"400 to 700 nm": 10, "700 to 1350 nm": 16}, "mean_interband_ε2_from_800_to_2500_nm": 0.87}, "ground_state": {"method": "r²SCAN+rVV10", "program": "dft", "energy_above_hull_meV_per_atom": 0, "magnetic_order": "none"}, "notes_on_the_results": {"notes": ["The free electrons' plasma energy is 2.84 eV (3.5 across c and 0.5 along c). The plasmon is given for light polarised across c, where the crystal conducts best. With the transitions between bands, the lowest plasmon lies at 1.33 eV, where that polarisation's ε₁ rises through zero and ε₂, with the free electrons' part, is 0.94. By axis, the lowest plasmons are: 1.33 eV across c and none under 8 eV (a zero at 0.16 eV is too damped) along c.", "Up to 8 eV, the mean ε₂ of the transitions between bands has 5 peaks, of which the lowest in energy and the most prominent are 4.4 at 1.6 eV, 5.3 at 3.0 eV, 7.6 at 6.2 eV and 8.1 at 7.2 eV. For light polarised across c, the ε₂ of the transitions between bands first reaches 1 at 1.52 eV. It stays under 1 from the plasmon up to 1.52 eV, which is a clear window of 0.19 eV.", "At 633 nm, depending on the polarisation, it reflects 12% across c and 17% along c, a contrast of 5 points.", "Between 0.5 and 5 eV, a small sphere of it in water absorbs with its most prominent peak at 1.11 eV, where its cross-section for each volume is 68 μm² per μm³ and ε is −3.4 + 1.1i for the polarisation that absorbs most. The sphere's plasmon needs ε₁ near −3.5 and a small ε₂.", "From 0.3 eV, the lowest energy that is looked at, to 1.26 eV the crystal is hyperbolic: ε₁ is negative for one polarisation and positive for another, and in both larger in size than ε₂. The loss matters least at 0.63 eV, where ε is −23 + 5.0i across c and 8.1 + 0.14i along c. Its upper end is set by the negative ε₁, and just beyond it ε is −0.76 + 0.89i across c."]}, "run_times": {"this_property": ["r²SCAN+rVV10 single point with independent-particle optics (5 atoms, 450 k-points, 94 bands, k·p interpolation between the k-points): 64 s on 4 vCPUs (Intel Xeon)."]}}